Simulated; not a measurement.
{"material": "Fm-3m NdS(100) on P4₂/mnm IrO₂(110)", "family": "joints between two conductors", "design": {"substrate": "IrO2", "film": "NdS", "fit": 1}, "method": "One abrupt interface between two stoichiometric slabs in vacuum, at 0 K, with the film strained to the substrate. Indices are on the axes of each space group's standard setting. Each crystal was relaxed beforehand in r²SCAN+rVV10 in VASP. The learned potential PET-MAD ranked its faces and endings, and with D3 chose the arrangement, and but for magnetic metals and some other magnets set the film's thinning and inner displacements and each slab's far face, which DFT holds as they are. r²SCAN+rVV10 in our DFT code (PAW, 480 eV, dipole correction) relaxed up to 6 Å on each side of the interface, and the same atoms of each slab alone, for up to three pairs of endings. The values are those of the pair with the highest work of separation less the cost of its two cuts, which is the potential's less what the bare slabs gain in DFT.", "check_against_measurements": {"summary": "The works were compared with published values for 30 pairs. The 6 pairs of solid elements, whose values rest on estimated surface energies, were 0.27 J/m² off (root mean square), but the 24 of a metal on a carbide, nitride or boride, mostly measured as liquid drops and then raised by 28% (the median by which the solid metals' calculated surface energies exceed their liquids' measured surface tensions), were 1.3 J/m² too high on average, and their differences hardly beat predicting none (1.15 against 1.26 J/m²). The work functions of 41 faces, nearly all of elements, were 0.31 eV off, and 0.11 eV too low on average. Works between other compounds, and the distance, are unchecked. About a fifth of the library was added after this comparison: most of its magnets, ordered alloys and semimetals, every crystal of over 24 atoms, and those with Pr, Nd or a noble gas.", "properties": {"work of separation": {"bar": "missed, with an error in a change of 1.18 J/m², against a bar of 0.45 and 1.44 for predicting no change", "least_change_taken_as_resolved": "1.45 J/m²"}, "contact potential": {"bar": "missed, with an error in a change of 0.41 eV, against a bar of 0.30 and 0.82 for predicting no change", "least_change_taken_as_resolved": "0.45 eV"}}}, "warnings": ["The 4f electrons of Nd are held in the core, as for a trivalent atom, by pslibrary's PAW files with an added f projector that was set by agreement with VASP.", "Nothing tests how far the two crystals would react in time, or whether this interface could be grown. Other faces, endings or oxygen contents can give very different values."], "caution": "Some of these results are doubtful; see the notes after them.", "substrate": {"formula": "IrO2", "space_group": "P4_2/mnm", "lattice_lengths_A": [4.47, 4.47, 3.159], "face": "(110)", "cells_in_the_ending": 1, "outer_planes_before_relaxing": "O, Ir₂O₂ at 1.2 Å, O at 2.4 Å", "on_the_relaxed_bare_face": "each element's outermost atom lies at a depth of 0.0 Å for O and 1.2 Å for Ir", "bare_work_function_eV": 6.03}, "film": {"formula": "NdS", "space_group": "Fm-3m", "lattice_lengths_A": [5.735, 5.735, 5.735], "face": "(100)", "cells_in_the_ending": 1, "outer_planes_before_relaxing": "NdS, NdS at 2.9 Å", "on_the_relaxed_bare_face": "each element's outermost atom lies at a depth of 0.0 Å for S and 0.3 Å for Nd", "note": "The lattice lengths are the unstrained crystal's, and the bare levels the strained film's.", "bare_work_function_eV": 2.28}, "fit": "5 cells of NdS(100) on 4 of IrO₂(110), with [031] along [1-12], in 79.9 Å² and 146 atoms; the film is strained by −1.4% and −1.5% in the plane and +0.5% along its normal", "values": {"work_of_separation_J_per_m2": 2.97, "shortest_distance_across_A": 2.25, "contact_potential_eV": -3.76}, "standard_errors": {}, "definitions": {"work_of_separation_J_per_m2": "The energy to part the interface into two relaxed slabs, with the film still strained.", "shortest_distance_across_A": "The shortest distance between an atom of the substrate and one of the film.", "contact_potential_eV": "The film's work function less the substrate's, on the bare faces that join."}, "search": ["the learned potential PET-MAD, with D3's dispersion, relaxed 32 placings, and has a work of separation of 3.35 J/m² for this one", "IrO₂ ends, before relaxing and in one cell of its face, in O, Ir₂O₂ at 1.2 Å, O at 2.4 Å", "NdS ends, before relaxing and in one cell of its face, in NdS, NdS at 2.9 Å", "the potential has no spin, and was given La in place of Nd"], "other_endings": [], "bonding": "shortest distance across 2.25 Å (Nd–O, the film's atom first); contacts within 1.17 times their covalent radii and 0.7 Å of both atoms' shortest: Nd–O 16.3 per nm² at 2.25–3.07 Å, Nd–Ir 5.0 per nm² at 2.80–2.93 Å", "structure": {"cell_A": [[6.318, 6.322, 0.0], [-6.318, 6.322, 0.0], [0.0, 0.0, 40.32]], "symbols": "O Ir Ir O O O O Ir Ir O O O O Ir Ir O O O O Ir Ir O O O O Ir Ir O O O O Ir Ir O O O O Ir Ir O O O O Ir Ir O O O O Ir Ir O O O O Ir Ir O O O O Ir Ir O O O O Ir Ir O O O O Ir Ir O O O O Ir Ir O O O O Ir Ir O O O O Ir Ir O O O Nd S Nd S Nd S Nd S Nd S Nd S Nd S Nd S Nd S Nd S Nd S Nd S Nd S Nd S Nd S Nd S Nd S Nd S Nd S Nd S Nd S Nd S Nd S Nd S Nd S", "substrate_atoms": 96, "positions_from_the_learned_potential_A": [[-3.16, 6.34, 6.88], [3.16, 3.18, 8.12], [-1.58, 6.34, 8.03], [-1.58, 8.3, 7.99], [-1.58, 10.7, 7.99], [-3.16, 6.33, 9.28], [-3.16, 9.46, 10.03], [-3.16, 6.32, 11.22], [-1.58, 9.48, 11.23], [4.74, 5.11, 11.22], [-1.58, 7.53, 11.23], [-3.16, 9.48, 12.45], [-3.16, 6.32, 13.19], [-3.16, 9.48, 14.42], [-1.57, 6.32, 14.41], [-1.58, 8.27, 14.41], [-1.58, 10.69, 14.42], [-3.15, 6.33, 15.57], [-3.16, 9.47, 16.4], [-3.18, 6.32, 17.65], [-1.59, 9.47, 17.66], [4.71, 5.09, 17.82], [-1.6, 7.52, 17.86], [3.11, 3.22, 18.95], [-0.0, 0.02, 6.88], [-0.0, 3.18, 8.12], [-4.74, 6.34, 8.03], [1.58, 1.98, 7.99], [1.58, 4.38, 7.99], [-0.0, 0.01, 9.28], [-0.0, 3.14, 10.03], [0.0, 12.64, 11.22], [1.58, 3.16, 11.23], [1.58, 5.11, 11.22], [-4.74, 7.53, 11.23], [-0.0, 3.16, 12.45], [0.0, 0.0, 13.19], [-0.0, 3.15, 14.42], [-4.74, 6.32, 14.39], [1.58, 1.95, 14.42], [1.58, 4.36, 14.43], [-0.01, 0.01, 15.57], [-0.02, 3.08, 16.39], [6.28, 6.28, 17.66], [1.56, 3.11, 17.6], [1.55, 5.08, 17.73], [-4.77, 7.49, 17.8], [-0.0, 3.01, 18.95], [-0.0, 6.34, 6.88], [-0.0, 9.5, 8.12], [1.58, 6.34, 8.03], [1.58, 8.3, 7.99], [1.58, 10.7, 7.99], [-0.0, 6.33, 9.28], [-0.0, 9.46, 10.03], [0.0, 6.32, 11.22], [1.58, 9.48, 11.23], [-4.74, 5.11, 11.22], [1.58, 7.53, 11.23], [-0.0, 9.48, 12.45], [-0.0, 6.32, 13.19], [-0.0, 9.48, 14.42], [1.58, 6.32, 14.44], [1.58, 8.27, 14.42], [1.57, 10.69, 14.42], [-0.0, 6.33, 15.63], [-0.02, 9.44, 16.4], [-0.02, 6.33, 17.77], [1.58, 9.5, 17.6], [-4.77, 5.12, 17.69], [1.57, 7.53, 17.8], [0.04, 9.42, 18.94], [3.16, 6.34, 6.88], [-3.16, 3.18, 8.12], [4.74, 6.34, 8.03], [-1.58, 1.98, 7.99], [-1.58, 4.38, 7.99], [3.16, 6.33, 9.28], [3.16, 9.46, 10.03], [3.16, 6.32, 11.22], [-1.58, 3.16, 11.23], [-1.58, 5.11, 11.22], [4.74, 7.53, 11.23], [3.16, 9.48, 12.45], [3.16, 6.32, 13.19], [-3.16, 3.16, 14.42], [4.73, 6.32, 14.41], [-1.59, 1.95, 14.41], [-1.58, 4.37, 14.41], [3.17, 6.33, 15.62], [-3.15, 3.18, 16.39], [3.13, 6.29, 17.84], [-1.59, 3.15, 17.64], [-1.58, 5.1, 17.85], [4.71, 7.52, 17.97], [-3.17, 3.36, 18.93], [-1.55, 9.48, 33.16], [-0.29, 6.95, 33.44], [-0.29, 6.95, 30.34], [-1.56, 9.48, 30.32], [-1.56, 9.47, 27.37], [-0.29, 6.94, 27.37], [-0.3, 6.94, 24.28], [2.22, 8.21, 24.4], [-1.56, 9.48, 20.55], [-0.36, 6.88, 21.47], [2.24, 8.22, 33.16], [3.5, 5.69, 33.44], [3.5, 5.69, 30.34], [2.23, 8.22, 30.32], [2.24, 8.21, 27.37], [3.5, 5.68, 27.37], [3.5, 5.69, 24.29], [-0.29, 0.62, 24.44], [2.02, 8.1, 20.13], [3.61, 5.76, 21.48], [-2.82, 5.69, 33.16], [-1.55, 3.16, 33.44], [-1.56, 3.16, 30.34], [-2.82, 5.69, 30.32], [-2.82, 5.68, 27.37], [-1.56, 3.15, 27.37], [-1.56, 3.15, 24.26], [0.98, 4.42, 24.39], [-2.72, 5.48, 20.23], [-1.61, 3.13, 21.55], [0.97, 4.42, 33.16], [-4.08, 8.22, 33.44], [-4.08, 8.21, 30.34], [0.97, 4.42, 30.32], [0.97, 4.42, 27.37], [-4.08, 8.21, 27.37], [-4.09, 8.21, 24.21], [-1.55, 9.48, 24.36], [1.26, 4.57, 20.08], [-4.09, 8.07, 21.45], [-0.29, 0.63, 33.16], [0.97, 10.75, 33.44], [0.97, 10.74, 30.34], [-0.29, 0.63, 30.32], [-0.29, 0.62, 27.37], [0.97, 10.74, 27.37], [0.98, 10.75, 24.19], [-2.82, 5.68, 24.44], [-0.33, 0.86, 20.24], [1.01, 10.89, 21.43]], "relaxed_positions_A": [[-3.16, 6.34, 6.88], [3.16, 3.18, 8.12], [-1.58, 6.34, 8.03], [-1.58, 8.3, 7.99], [-1.58, 10.7, 7.99], [-3.16, 6.33, 9.28], [-3.16, 9.46, 10.03], [-3.16, 6.32, 11.22], [-1.58, 9.48, 11.23], [4.74, 5.11, 11.22], [-1.58, 7.53, 11.23], [-3.16, 9.48, 12.45], [-3.16, 6.32, 13.19], [-3.17, 9.48, 14.4], [-1.58, 6.31, 14.4], [-1.59, 8.27, 14.4], [-1.59, 10.7, 14.41], [-3.14, 6.33, 15.58], [-3.21, 9.49, 16.36], [-3.3, 6.34, 17.65], [-1.64, 9.49, 17.6], [4.63, 5.12, 17.81], [-1.68, 7.54, 17.76], [3.1, 3.24, 18.89], [-0.0, 0.02, 6.88], [-0.0, 3.18, 8.12], [-4.74, 6.34, 8.03], [1.58, 1.98, 7.99], [1.58, 4.38, 7.99], [-0.0, 0.01, 9.28], [-0.0, 3.14, 10.03], [0.0, 12.64, 11.22], [1.58, 3.16, 11.23], [1.58, 5.11, 11.22], [-4.74, 7.53, 11.23], [0.0, 3.16, 12.45], [0.0, 0.0, 13.19], [-0.01, 3.15, 14.41], [-4.74, 6.33, 14.39], [1.58, 1.95, 14.4], [1.57, 4.37, 14.42], [-0.01, 0.03, 15.57], [-0.08, 3.07, 16.38], [6.18, 6.29, 17.65], [1.51, 3.08, 17.56], [1.46, 5.08, 17.63], [-4.84, 7.49, 17.74], [-0.03, 3.04, 18.92], [-0.0, 6.34, 6.88], [-0.0, 9.5, 8.12], [1.58, 6.34, 8.03], [1.58, 8.3, 7.99], [1.58, 10.7, 7.99], [-0.0, 6.33, 9.28], [-0.0, 9.46, 10.03], [0.0, 6.32, 11.22], [1.58, 9.48, 11.23], [-4.74, 5.11, 11.22], [1.58, 7.53, 11.23], [0.0, 9.48, 12.45], [0.0, 6.32, 13.19], [-0.02, 9.48, 14.4], [1.59, 6.32, 14.41], [1.57, 8.27, 14.41], [1.57, 10.7, 14.42], [0.02, 6.31, 15.63], [-0.07, 9.46, 16.35], [-0.13, 6.36, 17.62], [1.51, 9.56, 17.56], [-4.87, 5.15, 17.66], [1.51, 7.59, 17.71], [-0.03, 9.43, 18.87], [3.16, 6.34, 6.88], [-3.16, 3.18, 8.12], [4.74, 6.34, 8.03], [-1.58, 1.98, 7.99], [-1.58, 4.38, 7.99], [3.16, 6.33, 9.28], [3.16, 9.46, 10.03], [3.16, 6.32, 11.22], [-1.58, 3.16, 11.23], [-1.58, 5.11, 11.22], [4.74, 7.53, 11.23], [3.16, 9.48, 12.45], [3.16, 6.32, 13.19], [-3.17, 3.17, 14.41], [4.73, 6.33, 14.4], [-1.59, 1.95, 14.4], [-1.58, 4.37, 14.42], [3.15, 6.34, 15.61], [-3.2, 3.22, 16.38], [3.05, 6.31, 17.81], [-1.65, 3.17, 17.64], [-1.66, 5.13, 17.81], [4.63, 7.53, 17.9], [-3.26, 3.39, 18.88], [-1.56, 9.44, 32.8], [-0.3, 6.91, 33.07], [-0.3, 6.9, 29.97], [-1.56, 9.43, 29.95], [-1.56, 9.43, 27.0], [-0.3, 6.9, 27.0], [-0.3, 6.88, 24.02], [2.21, 8.16, 24.12], [-1.54, 9.47, 20.53], [-0.36, 6.8, 21.17], [2.23, 8.17, 32.8], [3.49, 5.64, 33.07], [3.49, 5.64, 29.97], [2.23, 8.17, 29.95], [2.23, 8.16, 27.0], [3.49, 5.63, 27.0], [3.49, 5.64, 24.06], [-0.29, 0.58, 24.14], [2.07, 8.06, 20.06], [3.69, 5.75, 21.3], [-2.82, 5.64, 32.8], [-1.56, 3.11, 33.07], [-1.56, 3.11, 29.97], [-2.83, 5.64, 29.95], [-2.83, 5.63, 27.0], [-1.56, 3.1, 27.0], [-1.57, 3.1, 24.09], [0.97, 4.36, 24.1], [-2.82, 5.37, 20.26], [-1.8, 3.0, 21.41], [0.97, 4.38, 32.8], [-4.09, 8.17, 33.07], [-4.09, 8.17, 29.97], [0.96, 4.38, 29.95], [0.96, 4.37, 27.0], [-4.09, 8.16, 27.0], [-4.09, 8.16, 24.05], [-1.55, 9.42, 24.02], [1.39, 4.6, 19.94], [-4.04, 8.06, 21.31], [-0.3, 0.58, 32.8], [0.97, 10.7, 33.07], [0.96, 10.7, 29.97], [-0.3, 0.58, 29.95], [-0.3, 0.58, 27.0], [0.96, 10.69, 27.0], [0.97, 10.7, 24.02], [-2.82, 5.63, 24.12], [-0.25, 0.98, 20.26], [0.95, 10.9, 21.29]], "largest_force_eV_per_A": 0.202}, "notes_on_the_results": {"warnings": ["The joined cell has rearranged, moving an atom of Nd in NdS by 1.4 Å, and another search could end elsewhere."]}, "run_times": ["structure search with the learned potential PET-MAD and D3 (146 atoms): 423 s on 16 vCPUs (AMD EPYC).", "r²SCAN+rVV10 relaxation of a slab in our DFT code, 3 runs (50 to 146 atoms): 51 to 801 s each on 16 vCPUs (AMD EPYC, Intel Xeon).", "r²SCAN+rVV10 single point of a slab in our DFT code, 3 runs (50 to 146 atoms): 50 to 288 s each on 16 vCPUs (AMD EPYC)."]}